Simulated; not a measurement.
{"formula": "Rb2HgCl2F2", "space_group": "I4/mmm", "property": "spin–orbit splittings at the band edges", "method": {"name": "r²SCAN with spin–orbit coupling", "program": "dft", "known_error": "In our tests on 11 semiconductors with no atom heavier than tellurium, r²SCAN's split-off energies were typically 5% under the measured ones (in Carrier and Wei, arXiv:cond-mat/0403409), while its gaps are usually too narrow, and its spin splittings have had only one test against measurement (Sakano et al., arXiv:1205.3005)."}, "notes": ["The bands, and so the gap, were made self-consistent with spin–orbit coupling, with no atom moved.", "The crystal has an inversion, which with time reversal keeps every level twofold, so no band's spins are split.", "Coordinates of k are in the reciprocal axes of the conventional cell.", "The remaining notes are on the crystal's structure and ground state.", "The gap of a halide in r²SCAN+rVV10 is typically 25 to 35% too narrow, by our tests."], "structure": {"cell": {"a": 4.705, "c": 15.328}, "sites": [["Rb", "4e", 0, 0, 0.3788], ["Hg", "2a", 0, 0, 0], ["Cl", "4e", 0, 0, 0.1646], ["F", "4c", 0, 0.5, 0]], "relaxed_in": "r²SCAN+rVV10", "starting_structure": "a calculated one, made by putting other elements into a structure from the Materials Project or the Crystallography Open Database and relaxing it with the learned potential PET-OMat"}, "values": {"r²SCAN_gap_without_the_coupling_eV": 2.69, "r²SCAN_gap_with_the_coupling_eV": 2.62, "valence_top_at": "zone-boundary point k = (0.5, 0.5, 0.5)", "conduction_bottom_at": "Γ", "valence_spin_splitting_meV": 0, "valence_spin_splitting_coefficient_α_eV_Å": 0, "conduction_spin_splitting_meV": 0, "conduction_spin_splitting_coefficient_α_eV_Å": 0}, "ground_state": {"method": "r²SCAN+rVV10", "program": "dft", "energy_above_hull_meV_per_atom": 0, "magnetic_order": "none"}, "notes_on_the_results": {"notes": ["Without the coupling, neither edge is a threefold level that lies clear of the other bands, so no split-off energy is given."]}, "run_times": {"this_property": ["r²SCAN single point, 2 runs (7 atoms): 5 s (75 k-points) and 7 s (243 k-points) on 4 vCPUs (AMD EPYC).", "r²SCAN single point with band energies, 2 runs (7 atoms, 75 k-points): 5 s (bands at 6 k-points) and 9 s (bands at 55 k-points) on 4 vCPUs (AMD EPYC).", "r²SCAN+SOC single point with band energies (7 atoms, 75 k-points, with a search for the band edges over many further k-points): 6 s on 16 vCPUs (AMD EPYC).", "Together these used 3.3 vCPU-minutes."]}}